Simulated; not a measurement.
{"formula": "RbKSbF5", "space_group": "Cmcm", "property": "refractive index and optical absorption", "method": {"name": "r²SCAN+rVV10 by independent particles, moved to HSE06's gap, without excitons, local fields, phonons or spin–orbit coupling", "program": "dft", "known_error": "In our tests on 54 crystals with direct gaps over 1.2 eV, it missed the refractive index measured below the gap by 3% on average, while Abbe numbers were about a quarter too high, and absorption near the edge was often only half the measured."}, "notes": ["If p, d or f levels of Sb form a band edge, spin–orbit coupling mixes them, which can shrink the spread between polarisations.", "The onsets rest on HSE06's gap, which is too narrow in such halides, and leave out excitons, which lower a real edge and so take back part of that error. In our tests on five, that gap lay from 1.5 eV under the measured edge of absorption to 0.3 above it.", "Coordinates of k are in the reciprocal axes of the conventional cell.", "The remaining notes are on the crystal's structure and ground state.", "The gap of a halide in r²SCAN+rVV10 is typically 25 to 35% too narrow, by our tests."], "caution": "The crystal's structure or ground state is in some doubt; see the notes after the results.", "values": {"refractive_index_at_long_wavelengths": 1.57, "electronic_permittivity": 2.48, "refractive_index_at_589_nm": 1.59, "refractive_index_at_589_nm_by_polarisation": {"along a": 1.61, "along b": 1.55, "along c": 1.61}, "birefringence_at_long_wavelengths": 0.058, "birefringence_at_589_nm": 0.064, "abbe_number": 45, "onset_of_direct_absorption_at_1_per_μm_eV": 6.21, "onset_above_band_gap_eV": 0.14, "onset_of_direct_absorption_at_10_per_μm_eV": 6.23, "direct_absorption_at_589_nm_per_μm": 0, "efficiency_of_an_ideal_solar_cell_0.5_μm_thick_by_direct_absorption_percent": 0.0}, "structure": {"cell": {"a": 6.235, "b": 13.237, "c": 6.587}, "sites": [["Rb", "4c", 0, 0.2412, 0.25], ["K", "4c", 0, 0.5584, 0.25], ["Sb", "4c", 0, 0.9166, 0.25], ["F", "4c", 0, 0.768, 0.25], ["F", "16h", 0.2387, 0.1131, 0.5355]], "relaxed_in": "r²SCAN+rVV10", "starting_structure": "a calculated one, made by putting other elements into a structure from the Materials Project or the Crystallography Open Database and relaxing it with the learned potential PET-OMat"}, "ground_state": {"method": "r²SCAN+rVV10", "program": "dft", "energy_above_hull_meV_per_atom": 0, "magnetic_order": "none"}, "notes_on_the_results": {"notes": ["Every transition is moved up by 0.83 eV, which makes the least direct gap 6.21 eV, as in HSE06. The band gap in HSE06 is 6.08 eV, and without phonons nothing is absorbed between the two.", "The transition across r²SCAN+rVV10's least direct gap, at a point near k = (0, 1, 0.14), is allowed: its Kane energy 2|p|²/m is 1.69 eV, as a mean over polarisations (0.00 along a, 0.00 along b and 5.1 along c).", "Some polarisation reaches 1 per μm at 6.21 eV, and at 6.52 eV all of them do, a spread of 0.30 eV. By axis, it is first reached at 6.52 eV along a, 6.26 eV along b and 6.21 eV along c.", "Up to 13 eV, the mean ε₂, smoothed by 0.1 eV, has peaks of 2.2 at 6.4 eV, 3.0 at 7.7 eV, 1.8 at 9.7 eV and 1.8 at 11.6 eV.", "The remaining notes are on the crystal's structure and ground state.", "The crystal's strongest bonds, judged by their lengths, formed layers before its relaxation, and now form a three-dimensional network."]}, "run_times": {"this_property": ["HSE06 single point with band energies (16 atoms, 3×3×3 k-mesh, bands at 7 k-points): 23 s on 16 vCPUs (Intel Xeon).", "r²SCAN+rVV10 single point with independent-particle optics (16 atoms, 72 k-points, 36-point k-mesh for the optics, 123 bands, k·p interpolation between the k-points): 60 s on 4 vCPUs (Intel Xeon).", "r²SCAN+rVV10 single point with independent-particle optics (16 atoms, 72 k-points, 1 k-point for the optics, 34 empty bands): 39 s on 4 vCPUs (Intel Xeon).", "Together these used 13 vCPU-minutes."]}}